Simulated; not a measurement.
{"formula": "CsTlThBr6", "space_group": "P-31c", "property": "Bader charges", "method": {"name": "r²SCAN+rVV10, with Bader's analysis of the density", "program": "our DFT code", "known_error": "In our tests on over 100 crystals, our DFT code's and VASP's mean charges of an element differed by 0.01 e in the median, and by about 0.3 e at most, in perchlorates, where our DFT code's match a calculation with all the electrons."}, "notes": ["A Bader charge is not an oxidation state: in a salt it's usually smaller, and in an alloy it also counts how the atoms share the space.", "Our own script averages the atoms' charges, and gives any maximum of the density on a bond between two like atoms of a non-metal or metalloid to those atoms.", "The values leave out spin–orbit coupling.", "The remaining notes are on the crystal's structure and ground state.", "Without spin–orbit coupling, the gap in r²SCAN+rVV10 of a halide of Tl or Pb is typically about 10% too narrow.", "With spin–orbit coupling a gap in r²SCAN+rVV10 is usually too narrow, so it needn't be nearer the real one than the gap without."], "structure": {"cell": {"a": 8.579, "c": 11.643}, "sites": [["Cs", "2c", "1/3", "2/3", 0.25], ["Tl", "2b", 0, 0, 0], ["Th", "2d", "2/3", "1/3", 0.25], ["Br", "12i", 0.0692, 0.3856, 0.6117]], "relaxed_in": "r²SCAN+rVV10", "starting_structure": "a calculated one from the Alexandria database"}, "values": {"mean_charges_e": {"Cs": 0.87, "Tl": 0.74, "Th": 2.45, "Br": -0.68}, "mean_basin_volumes_Å3": {"Cs": 41.6, "Tl": 34.3, "Th": 21.3, "Br": 42.2}}, "ground_state": {"method": "r²SCAN+rVV10", "program": "our DFT code", "energy_above_hull_meV_per_atom": 74, "magnetic_order": "none"}, "notes_on_the_results": {"notes": ["The basins leave out 6% of the cell, where the density is under 0.001 electrons per bohr³."]}, "run_times": {"this_property": ["Our DFT code, r²SCAN+rVV10 single point with Bader charges (18 atoms, 81 k-points): 23 s on 16 vCPUs (Intel Xeon)."]}}